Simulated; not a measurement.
{"formula": "LaPtGe", "space_group": "P-6m2", "property": "relaxed structure and formation energy", "method": {"name": "r²SCAN", "program": "our DFT code", "known_error": "On alloys and other crystals with few anions or none in our tests, it missed measured formation enthalpies by 0.05 eV per atom and volumes by 1.5% on average. Its competing phases and elements may have used any of our builds. Put on one zero, their energies agreed within 0.13 meV per atom in nine of ten, but about one magnetic run in fifty ended in another state."}, "notes": ["A learned potential took the relaxation's first steps, and DFT finished it. No distortion of lower symmetry was looked for, except any that an order of spins or orbitals brings, so the crystal may be unstable against one.", "The values with spin–orbit coupling rest on a further run, with no atom moved. All the others leave it out. In our tests on six compounds, our DFT code and VASP differed by 0.01 eV per atom on average in the coupling's effect on the formation energy.", "The hull is built from a list of measured and predicted phases of these elements, in the same method. Most of those were relaxed by a learned potential and then loosely by DFT, which in a few left the potential's cell as it was.", "In our tests the cohesive energies of 22 transition metals missed by 0.4 eV per atom on average, and a compound carries its elements' errors in proportion.", "The states at the Fermi level are averaged over about 0.1 eV.", "The formation energy is relative to double hcp La, fcc Pt and diamond Ge."], "values": {"formation_energy_eV_per_atom": -1.176, "energy_above_hull_meV_per_atom": 30, "cohesive_energy_eV_per_atom": 5.67, "band_gap_eV": 0.0, "states_at_fermi_level_per_eV_per_atom": 0.74, "unenhanced_sommerfeld_coefficient_mJ_per_K2_per_mol_of_atoms": 1.74, "density_g_per_cm3": 9.78, "volume_Å3_per_atom": 23.0, "magnetic_order": "none", "formation_energy_with_spin_orbit_eV_per_atom": -1.166, "band_gap_with_spin_orbit_eV": 0.0, "states_at_fermi_level_with_spin_orbit_per_eV_per_atom": 0.68, "dimensions_of_bonding": 3, "is_polar": false, "nearest_neighbours_Å": {"Pt–Ge": 2.51, "La–Pt": 3.28}, "neighbours": {"La": "6 Pt at 3.28 Å and 6 Ge at 3.28 Å", "Pt": "3 Ge at 2.51 Å and 6 La at 3.28 Å", "Ge": "3 Pt at 2.51 Å and 6 La at 3.28 Å"}, "lowest_mixture_of_other_formulas": [{"formula": "La3Pt2Ge3", "space_group": "Cmcm", "share_of_atoms": 0.444, "formation_energy_eV_per_atom": -1.146, "structure_is_from": "Alexandria"}, {"formula": "La3Pt4Ge4", "space_group": "Immm", "share_of_atoms": 0.306, "formation_energy_eV_per_atom": -1.105, "structure_is_by_analogy": true}, {"formula": "La3Pt4Ge2", "space_group": "C2/m", "share_of_atoms": 0.25, "formation_energy_eV_per_atom": -1.163, "structure_is_from": "Alexandria"}], "energy_above_that_mixture_meV_per_atom": -39}, "measured": ["Measured on LaPtGe (I41md): Sommerfeld coefficient 2.37 mJ/(K² mol of atoms) (from 3.2 to 7.7 K, by heat capacity, on a polycrystal).", "Measured on GeLaPt (tI12 (LaPtSi type), I41md): band gap 0 eV (a metal, no gap).", "Measured on LaPtGe (I41md): band gap 0 eV (a metal, no gap)."], "structure": {"cell": {"a": 4.354, "c": 4.203}, "sites": [["La", "1a", 0, 0, 0], ["Pt", "1d", "1/3", "2/3", 0.5], ["Ge", "1f", "2/3", "1/3", 0.5]], "relaxed_in": "r²SCAN", "before_relaxation": {"source": "a calculated one from the Alexandria database", "space_group": "P-6m2", "cell": {"a": 4.461, "c": 3.974}, "sites": [["La", "1a", 0, 0, 0], ["Pt", "1d", "1/3", "2/3", 0.5], ["Ge", "1f", "2/3", "1/3", 0.5]]}}, "notes_on_the_results": {"notes": ["The crystal lies 30 meV per atom above another structure of this formula, one from the Materials Project in space group I4_1md. That structure has a formation energy of −1.206 eV per atom and 23.0 Å³ per atom, and is listed with 6 atoms in its primitive cell. On its own mesh of k-points, that structure's gap is zero in r²SCAN. The Materials Project or the COD lists a sample in that space group.", "No lower state came from starting with parallel or opposed spins."]}, "run_times": {"relaxation_and_ground_state": ["The learned potential PET-MAD, first guess at the structure, which DFT may not use (3 atoms): 10 s on 4 vCPUs (Intel Xeon).", "Our DFT code, r²SCAN single point, 14 runs: from 6 s (3 atoms, 576 k-points, light settings) to 33 s (6 atoms, 384 k-points, spin-polarised, light settings) on 4 vCPUs (Intel Xeon), summing to 3.6 min.", "Our DFT code, r²SCAN single point (6 atoms, 384 k-points, spin-polarised, light settings): 17 s on 16 vCPUs (Intel Xeon).", "Our DFT code, r²SCAN relaxation (3 atoms, 9×9×9 k-mesh, 5 steps): 15 s on 4 vCPUs (Intel Xeon).", "Our DFT code, r²SCAN relaxation (3 atoms, 3,600 k-points, 5 steps): 16 s on 16 vCPUs (Intel Xeon).", "Our DFT code, r²SCAN single point with band energies (3 atoms, 810 k-points, bands at 255 k-points): 15 s on 4 vCPUs (Intel Xeon).", "Our DFT code, r²SCAN single point with density of states (3 atoms, 2,366 k-points): 18 s on 4 vCPUs (Intel Xeon).", "Our DFT code, r²SCAN+SOC single point with density of states (3 atoms, 2,366 k-points): 23 s on 16 vCPUs (Intel Xeon).", "Together these used 33 vCPU-minutes."]}}